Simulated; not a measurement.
{"formula": "NaFePO4", "space_group": "Pnma", "property": "orbital make-up of the electronic states", "method": {"name": "r²SCAN+U (U = 2.5 eV on Fe), with Löwdin's projections of the states", "program": "our DFT code", "known_error": "In our tests on eleven compounds of Cr to Ni, VASP's U, which acts on other orbitals than our DFT code's, gave the d states 1 to 9 points more of the valence edge, in one made the lowest empty state another band's, and moved the d states' centre up by up to 0.4 eV and the anion's p down by up to 0.6 in the five where those were compared, while another choice of orbitals often changes a share by 10 to 60% of itself."}, "notes": ["Our DFT code projects the states on free atoms' orbitals, made orthogonal by Löwdin's method, and our own script averages over energy, so counts and shares are approximate.", "A shell's centre is the mean energy of the middle 80% of its filled states, over all its element's atoms, and its marks are the means around their 10% and 90% points. Its count includes its share of the bonds, so a formally empty shell has one too.", "What a shell has below the lowest energy that is counted, as in the 2s bands of N, O and F, is left out, so its count can be short.", "Energies are from the valence-band top, and states are counted down to −12 eV. A shell may have gaps between its marks, so its centre is a mean and needn't be a level. Weight in a distant band can pull a mark far out, and the centre too.", "The U lowers the filled states of the shell that it acts on and raises the empty ones, so these figures depend on its size.", "The shares of the highest filled and the lowest empty state are means over any states that are degenerate with them. Those within 0.3 eV can differ, since a flatter band nearby can outweigh that state.", "The rest of the states lies in shells that aren't named, such as most elements' outer s, or in no orbital, as between the atoms. Most metals' empty p shells aren't projected on, so their neighbours' counts and shares take in part of that weight.", "The remaining notes are on the crystal's structure and ground state.", "In our tests on oxides, the gap in r²SCAN with a U missed measured ones by 0.5 eV on average, and was about as often too wide as too narrow.", "r²SCAN+U can choose the wrong magnetic order, or give one to a crystal that really has none."], "caution": "The crystal's structure or ground state is in some doubt; see the notes after the results.", "structure": {"cell": {"a": 9.005, "b": 6.854, "c": 5.034}, "sites": [["Na", "4c", 0.1499, 0.25, 0.4707], ["Fe", "4a", 0, 0, 0], ["P", "4c", 0.3245, 0.25, 0.9664], ["O", "4c", 0.1519, 0.25, 0.9557], ["O", "4c", 0.3838, 0.25, 0.2543], ["O", "8d", 0.1204, 0.5673, 0.3203]], "relaxed_in": "r²SCAN+U (U = 2.5 eV on Fe)", "starting_structure": "a measured one from the Crystallography Open Database"}, "values": {"filled_shells": {"Fe 3d": {"electrons_per_atom": 6.2, "centre_eV": -3.15, "lower_mark_eV": -6.0, "upper_mark_eV": -0.2}, "P 3p": {"electrons_per_atom": 1.1, "centre_eV": -6.56, "lower_mark_eV": -7.5, "upper_mark_eV": -4.0}, "O 2p": {"electrons_per_atom": 5.1, "centre_eV": -4.3, "lower_mark_eV": -7.7, "upper_mark_eV": -2.0}}, "shares_within_0.3_eV_of_the_valence_band_top_percent": {"Fe 3d": 94, "O 2p": 5, "the rest": 1}, "shares_within_0.3_eV_of_the_conduction_band_bottom_percent": {"Fe 3d": 92, "O 2p": 2, "P 3p": 1, "the rest": 5}, "shares_of_the_highest_filled_state_percent": {"Fe 3d": 97, "O 2p": 2}, "shares_of_the_lowest_empty_state_percent": {"Fe 3d": 66, "O 2p": 2, "P 3p": 1, "the rest": 31}}, "ground_state": {"method": "r²SCAN+U", "program": "our DFT code", "energy_above_hull_meV_per_atom": 0, "magnetic_order": "antiferromagnetic"}, "notes_on_the_results": {"notes": ["The remaining notes are on the crystal's structure and ground state.", "The lowest calculated mixture of competing phases rests on the fitted energy of Fe, with which that metal's compounds are usually off by 0.1 eV for each of its atoms, and seldom by over 0.3. Alloys and other metal-rich compounds of Fe are left out in r²SCAN+U, and one of them might lower the mixture.", "The electrons with a U may settle in several states, and this is the lowest that a search found in this cell."]}, "run_times": {"this_property": ["Our DFT code, r²SCAN+U single point with density of states (28 atoms, 60 k-points, 528-point k-mesh for the density of states, spin-polarised): 1.8 min on 16 vCPUs (AMD EPYC)."]}}